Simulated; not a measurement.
{"formula": "MgAu2Sn", "space_group": "Pm", "property": "relaxed structure and formation energy", "method": {"name": "r²SCAN", "program": "dft", "known_error": "On alloys and other crystals with few anions or none in our tests, it missed measured formation enthalpies by 0.05 eV per atom and volumes by 1.5% on average. Its competing phases and elements may have used any of our builds. Put on one zero, their energies agreed within 0.13 meV per atom in nine of ten, but about one magnetic run in fifty ended in another state."}, "notes": ["The values with spin–orbit coupling rest on a further run, with no atom moved. All the others leave it out.", "The hull is built from a list of measured and predicted phases of these elements, in the same method. Most of those were relaxed by a learned potential and then loosely by DFT, which in a few left the potential's cell as it was.", "In our tests the cohesive energies of 22 transition metals missed by 0.4 eV per atom on average, and a compound carries its elements' errors in proportion.", "The states at the Fermi level are averaged over about 0.1 eV.", "A label such as Au1 counts that element's sites, in the structure's order.", "The formation energy is relative to hcp Mg, fcc Au and grey Sn.", "r²SCAN puts grey tin, the reference for Sn, about 0.1 eV per atom too far below white tin, the metal (against the real difference in Mehl et al., arXiv:2010.07168). So a metal's formation energy can be about 0.1 eV too high for each Sn atom, as our fit to measured intermetallics also finds, with a wide scatter. That changes its energy above the hull only where elemental Sn is a competing phase."], "structure": {"cell": {"a": 3.531, "b": 4.293, "c": 5.579, "beta": 107.29}, "sites": [["Mg", "1a", 0, 0, 0], ["Au", "1a", 0.2652, 0, 0.537], ["Au", "1b", 0.4515, 0.5, 0.8886], ["Sn", "1b", 0.7058, 0.5, 0.4005]], "relaxed_in": "r²SCAN", "before_relaxation": {"source": "a calculated one from the Alexandria database", "space_group": "Pm", "cell": {"a": 3.539, "b": 4.293, "c": 5.68, "beta": 105.39}, "sites": [["Mg", "1a", 0, 0, 0], ["Au", "1a", 0.2649, 0, 0.5378], ["Au", "1b", 0.4551, 0.5, 0.8885], ["Sn", "1b", 0.7102, 0.5, 0.3934]]}}, "values": {"formation_energy_eV_per_atom": -0.321, "energy_above_hull_meV_per_atom": 73, "cohesive_energy_eV_per_atom": 3.28, "band_gap_eV": 0.0, "states_at_fermi_level_per_eV_per_atom": 0.34, "unenhanced_sommerfeld_coefficient_mJ_per_K2_per_mol_of_atoms": 0.8, "density_g_per_cm3": 11.04, "volume_Å3_per_atom": 20.19, "magnetic_order": "none", "formation_energy_with_spin_orbit_eV_per_atom": -0.328, "band_gap_with_spin_orbit_eV": 0.0, "states_at_fermi_level_with_spin_orbit_per_eV_per_atom": 0.33, "dimensions_of_bonding": 3, "is_polar": true, "nearest_neighbours_Å": {"Au–Sn": 2.73, "Mg–Au": 2.83, "Au–Au": 2.85}, "neighbours": {"Mg": "7 Au at 2.83 to 3.07 Å, 4 Sn (2 at 3.47 and 2 at 3.54 Å) and 2 Mg at 3.53 Å [2 more Sn at 3.85 Å]", "Au1": "2 Au at 2.85 Å, 3 Mg (1 at 2.86, 1 at 3.00 and 1 at 3.07 Å) and 4 Sn (2 at 2.86 and 2 at 2.88 Å)", "Au2": "3 Sn (1 at 2.73, 1 at 3.11 and 1 at 3.18 Å), 4 Mg (2 at 2.83 and 2 at 2.85 Å) and 2 Au at 2.85 Å", "Sn": "7 Au at 2.73 to 3.18 Å, 4 Mg (2 at 3.47 and 2 at 3.54 Å) and 2 Sn at 3.53 Å [2 more Mg at 3.85 Å]"}, "lowest_mixture_of_other_formulas": [{"formula": "MgAuSn", "space_group": "F-43m", "share_of_atoms": 0.5, "formation_energy_eV_per_atom": -0.473, "structure_is_from": "the Materials Project"}, {"formula": "MgAu3", "space_group": "Cmcm", "share_of_atoms": 0.333, "formation_energy_eV_per_atom": -0.408, "structure_is_from": "the Materials Project"}, {"formula": "AuSn", "space_group": "P6_3/mmc", "share_of_atoms": 0.167, "formation_energy_eV_per_atom": -0.13, "structure_is_from": "the Materials Project"}], "energy_above_that_mixture_meV_per_atom": 73}, "notes_on_the_results": {"notes": ["DFT reaches this structure both by itself and after a learned potential has taken the relaxation's first steps. No distortion of lower symmetry was looked for, except any that an order of spins or orbitals brings, so the crystal may be unstable against one.", "Another structure of this formula, one from Alexandria in space group Cmcm, lies 6 meV per atom below the crystal. That structure has a formation energy of −0.327 eV per atom and 19.7 Å³ per atom, and is listed with 8 atoms in its primitive cell. On its own mesh of k-points, that structure's gap is zero in r²SCAN.", "No lower state came from starting with parallel spins."]}, "run_times": {"relaxation_and_ground_state": ["The learned potential PET-MAD, first guess at the structure, which DFT may not use (4 atoms): 16 s on 4 vCPUs (AMD EPYC).", "r²SCAN single point, 5 runs (4 atoms): from 9 s (400 k-points, light settings) to 23 s (400 k-points, spin-polarised, light settings) on 4 vCPUs, summing to 65 s.", "r²SCAN relaxation, 3 runs (4 atoms): from 12 s (480 k-points, 8 steps) to 41 s (2,574 k-points, 10 steps) on 16 vCPUs, summing to 65 s.", "r²SCAN relaxation (4 atoms, 180 k-points, 4 steps): 10 s on 4 vCPUs (Intel Xeon).", "r²SCAN single point with band energies (4 atoms, 528 k-points, bands at 726 k-points): 10 s on 16 vCPUs (AMD EPYC).", "r²SCAN single point with density of states (4 atoms, 1,728 k-points): 13 s on 16 vCPUs (AMD EPYC).", "r²SCAN+SOC single point with density of states (4 atoms, 1,728 k-points): 57 s on 16 vCPUs (Intel Xeon).", "Together these used 45 vCPU-minutes."]}}